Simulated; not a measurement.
{"formula": "MnFePtGa", "space_group": "Imm2", "property": "magnetic ground state among collinear orders", "method": {"name": "r²SCAN", "program": "dft", "known_error": "On metals of V to Ni other than oxides and halides in our tests, it told rightly whether a magnet has a net moment or is an antiferromagnet in 82 of 96, made strong magnets' net moments 14% too large on average, and gave moments to 13 of 22 that have no magnetic order. Its competing phases and elements may have used any of our builds. Put on one zero, their energies agreed within 0.13 meV per atom in nine of ten, but about one magnetic run in fifty ended in another state."}, "notes": ["The moments are spins alone, and a site's is that within a sphere whose radius is about 0.4 of its atom's shortest bond.", "The values with spin–orbit coupling rest on a further run, with no atom moved and the spins started along c. All the others leave it out.", "r²SCAN puts the magnetic metals Cr, Fe and Co too low in energy beside many of their compounds, so one that has been made can seem unstable, most of all where that element is among its competing phases.", "Plain r²SCAN's moments in the antiferromagnetic metals that we tested were about right where the measured ones are large, but 1 to 2 μB too high where those are about 2 μB or less. Plain r²SCAN also gives moments, small or large, to many metals that have no magnetic order."], "caution": "Some of these results are doubtful; see the notes after them.", "values": {"magnetic_order": "antiferromagnetic", "kind_of_order_is_decided_in_this_method": true, "net_moment_μB_per_formula_unit": 0.0, "site_moments_μB": {"Mn": [3.84, -3.84], "Fe": [2.78, -2.78], "Pt": [0.06, -0.06]}, "with_spin_orbit": {"sizes_of_spin_moments_μB": {"Mn": 3.83, "Fe": 2.76}}, "without_it_on_the_same_k_points": {"sizes_of_spin_moments_μB": {"Mn": 3.84, "Fe": 2.75}}, "list_of_orders_from_another_structure_or_filling": [{"order": "spins opposed in 3/4 of the Fe–Mn pairs at 2.61 Å, all of the Mn–Mn pairs at 6.02 Å and all of the Fe–Fe pairs at 6.02 Å", "energy_meV_per_magnetic_atom": -67}, {"order": "the ground state's order (spins opposed in half of the Fe–Mn pairs at 2.61 Å, none of the Mn–Mn pairs at 6.02 Å and none of the Fe–Fe pairs at 6.02 Å)", "energy_meV_per_magnetic_atom": -66}, {"order": "spins opposed in half of the Fe–Mn pairs at 2.61 Å, none of the Mn–Mn pairs at 6.02 Å and 1/3 of the Fe–Fe pairs at 6.02 Å", "energy_meV_per_magnetic_atom": -65}, {"order": "parallel spins", "energy_meV_per_magnetic_atom": 0}, {"order": "Fe opposed to Mn (spins opposed in all of the Fe–Mn pairs at 2.61 Å, none of the Mn–Mn pairs at 6.02 Å and none of the Fe–Fe pairs at 6.02 Å)", "energy_meV_per_magnetic_atom": 13.2}]}, "structure": {"cell": {"a": 4.003, "b": 4.025, "c": 6.929}, "sites": [["Mn", "2a", 0, 0, 0], ["Fe", "2b", 0, 0.5, 0.2508], ["Pt", "2b", 0, 0.5, 0.7502], ["Ga", "2a", 0, 0, 0.504]], "relaxed_in": "r²SCAN", "starting_structure": "a calculated one from the Open Quantum Materials Database"}, "ground_state": {"method": "r²SCAN", "program": "dft", "energy_above_hull_meV_per_atom": 128}, "notes_on_the_results": {"notes": ["By their coarse meshes of k-points, the list's energies can be several meV off.", "The crystal's structure is within 0.1 Å of space group I-4m2.", "The crystal's relaxation began in space group F-43m with 4 atoms in the primitive cell, and didn't keep that symmetry.", "Spins are parallel out to 2.64 Å, and opposed in all of the Fe–Mn pairs at 2.66 Å. The spins form alternating (010) layers, 2.0 Å apart. In the usual cubic axes of the undistorted crystal, they are (110) layers.", "This is the lowest state found from ten collinear starts. The list's distances and energies, per Mn or Fe atom, are from rougher runs with fewer k-points, on the structure to which parallel spins first relaxed. With the two compared states relaxed and with the full k-points, this state lies 8.8 meV per Mn or Fe atom below parallel spins. The order that is lowest in the list was relaxed too, and ended clearly higher. The list leaves out further states, from −65 up.", "Parallel spins gain 97 meV per Mn or Fe atom by a distortion that changes the crystal's symmetry, to which an opposed order led, and the comparison allows for that.", "The list is from before parallel spins gained 97 meV per Mn or Fe atom, so its differences hold much of that gain, and aren't couplings of the spins."]}}